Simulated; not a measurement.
{"property": "core-level binding energies and their shifts (XPS)", "surface": "bare monoclinic HfO₂(001)", "species": "H2O (water), adsorbed whole. Its O is bonded to 2 Hf of the surface. It donates 1 hydrogen bond.", "structure_from": "r²SCAN+rVV10 in our DFT code relaxed it, after a search with a learned potential. It's the lowest structure found in which the adsorbate stays whole, but the search also met a lower product of a reaction. In that functional it lies at -1.64 eV from the clean slab and the free adsorbate.", "series": ["Core levels after adsorption of the hydrides of C, N, O and F on bare monoclinic HfO₂(001), changing the element", "Core levels after adsorption of water and the alcohols, ROH, on bare monoclinic HfO₂(001), changing the group R", "Core levels after adsorption of OHx on bare monoclinic HfO₂(001), changing the number of H", "Core levels after adsorption of oxidants on bare monoclinic HfO₂(001), changing the oxidant", "Core levels after adsorption of H2O on bare HfO₂, changing its form and face", "Core levels after adsorption of H2O on monoclinic HfO₂(001), changing how the surface is ended"], "slab": "The slab was cut from the bulk crystal, with 4 trilayers, of which the lowest is held. Its back is bare and relaxed. Here its cell has 65 O, 32 Hf and 2 H in all, on 1.06 nm², which makes 0.95 of the added species per nm². The clean face is metastable, as a rearranged form of a slab of 96 atoms lies about 0.4 eV lower in r²SCAN+rVV10.", "definition": "A binding energy is the energy that takes one electron out of that atom's core shell, with the other electrons relaxed and the nuclei held, as in the main line of an X-ray photoelectron spectrum (XPS). It counts from the clean face's vacuum level, with the substrate's own lines held where they are on the clean face, as spectra are aligned in practice. A measured spectrum counts from the sample's Fermi level, and so lies several eV lower, so it's the distances between the lines here, the substrate's included, that compare with one. A shift is this line less the other, so that a positive one is a higher binding energy. Its initial-state part is the change in the depth of the shell's Kohn–Sham level without a hole, and its final-state part is the rest, which is negative where the hole is better screened. Satellites, multiplets and vibrations are left out.", "method": "Plane-wave PAW DFT in VASP 6.6.1, in r²SCAN, HSE06 and PBEsol, all on that one structure, with a cutoff of 450 eV, real-space projectors, Gaussian smearing of 0.05 eV, the Γ point, and the Coulomb kernel cut off across the vacuum. The PAW files are O, Hf_sv_GW and H. Each energy is the difference of two self-consistent total energies, with and without the hole (ΔSCF). The hole is spherical and has no spin, and the rest of the core is frozen. The runs have no spin. The electron leaves the slab. Our own classical correction turns the thin slab, with a hole in every cell, into a thick solid with one hole. It treats the hole as a charge in a layered dielectric (after Komsa and Pasquarello, Phys. Rev. Lett. 110, 095505, 2013), whose permittivity is the slab's own answer to a field in r²SCAN. With a hole the bands' fillings are held, with few or no empty bands, so VASP's warnings of too few bands and of their order are expected. The energy is minimised until a step gains under 3 meV, or for at most 16 steps (twice, if those still gain over 30), in PBEsol from the ground state's orbitals, and then in each other functional from the last one's. That aims at the state which grows out of the ground state, though where the hole pulls an empty level down, electrons can drift into it. Charges are Bader's, from critic2, and count the hole's own. They're only a rough guide to a shift, since a hole makes its atom's basin swell, and the border between two atoms of one element moves easily. So a species' gain of Bader electrons overstates what the hole draws from the slab, most of all where its atom is bonded to the surface. A bond here is a distance within about 0.4 Å of the sum of two covalent radii.", "scale": "The calculation gives only differences, so each functional is made to match one measured line of each element, which no shift depends on: O 1s at 539.9 eV in H2O gas (as given by Ozaki et al., 2016); Hf 4f7/2 at 14.2 eV from the Fermi level in hafnium (as given by the X-Ray Data Booklet), with HSE06 made to match r²SCAN on HfCl4 gas instead. ", "known_errors": "Our lab check was on OH, water and small molecules on oxides, half of them on TiO₂. r²SCAN missed 14 measured shifts between two lines of one element in one sample by 0.30 eV on average, or 11% of their mean size (HSE06 by 0.31 eV and PBEsol by 0.29 eV), and by 1.1 at most, and had the right sign in 14 of the 14 of 0.2 eV or more. It missed 4 distances between lines of unlike elements by 0.34 eV on average, or 0.16% (HSE06 by 0.26 eV and PBEsol by 0.53 eV), and by 0.5 at most. That met our own marks. It had no case like this one, with such a species on this sort of substrate, so these values' errors may be larger. A transition metal's own line in a compound is less sure: r²SCAN missed 6 measured shifts of Ti, Cr, Fe and Co between gases by 0.45 eV on average, or 18% (HSE06 by 0.30 eV). The scale of Hf is set in a metallic crystal, and carries over to other materials less well. On such scales r²SCAN's binding energies of gases were off from measurements by -0.1 to +0.1 eV for Sn, -1.2 to -0.3 eV for Ti, -1.1 to -0.3 eV for Cr, +0.3 to +0.4 eV for Fe and +0.2 to +0.9 eV for Co (at most 0.3%), and no other element was tested. A distance between such a line and another element's has that error too, and shifts between like compounds should be surer. On the molecules by which we chose the PAW files, r²SCAN's shifts differed on average from those of all-electron PySCF, whose whole core relaxes, by 0.03 eV for O (2%; 8 molecules; 0.05 eV in the final-state part alone) and 0.04 eV for Hf (2%; 3 molecules; 0.25 eV in the final-state part alone). In tests on a few insulators and semiconductors, a line moved by 0.03 eV on average and 0.16 at most with the holes twice as far apart, at the same coverage (21 holes, in PBEsol); by 0.03 eV on average and 0.10 at most with a thicker slab (9 holes, in PBEsol); by 0.01 eV on average and 0.08 at most with a finer k-mesh (15 holes, in PBEsol); by 0.03 eV on average and 0.13 at most with a cutoff of 600 eV and exact projectors (9 holes, in r²SCAN). Between our thin slabs of one compound, the distance of the substrate's own lines from each other varies by up to about 0.4 eV (0.7 in SrTiO₃). No shift of a surface species from a free molecule was checked against measurements, and such a one also has the error of the face's vacuum level. The lines are for this coverage, and include the field of the species in the other cells. In three PBEsol tests outside metals, a quarter of the coverage moved a line by 0.14 to 0.37 eV, or 14 to 27% of the species' change to the vacuum level. A line also depends on its structure: bonds 0.02 Å shorter moved one molecule's Hf 4f by 0.22 eV.", "substrate": {"about": "Its own lines are of a hole on one atom near the clean slab's middle, which is only 5 Å under its outermost atoms, moved by their initial-state shifts to the mean of that element's atoms there.", "binding_energy_eV": {"Hf 4f7/2": {"r²SCAN": 22.11, "HSE06": 22.1, "PBEsol": 21.76}, "O 1s": {"r²SCAN": 536.05, "HSE06": 536.04, "PBEsol": 536.18}}, "standard_deviation_of_those_atoms'_levels_in_r²SCAN_eV": {"Hf": 0.02, "O": 0.19}, "electronic_permittivity_in_the_slab's_middle_in_r²SCAN": 4.2, "change_of_the_vacuum_level_from_the_clean_face's_in_r²SCAN_eV": -0.51}, "lines": [{"line": "O 1s", "atom": "O1", "which_is": "O in H2O, bonded to 2 H, and to 2 Hf of the surface", "atoms_like_it_with_itself": 1, "bond_lengths_ang": {"H": [0.97, 1.01], "surface Hf": [2.3, 2.5]}, "hydrogen_bonds": ["donated to O, 1.68 Å from the H"], "height_over_the_clean_face's_outermost_heavy_atom_ang": 0.7, "binding_energy_eV": {"r²SCAN": 539.93, "HSE06": 539.94, "PBEsol": 539.82}, "shifts": [{"from": "the substrate's own line", "eV": {"r²SCAN": 3.88, "HSE06": 3.9, "PBEsol": 3.64}, "initial-state_part_in_r²SCAN_eV": 2.26, "final-state_part_in_r²SCAN_eV": 1.62}, {"from": "free H2O's O bonded to 2 H", "eV": {"r²SCAN": 0.03, "HSE06": 0.04, "PBEsol": -0.08}, "initial-state_part_in_r²SCAN_eV": 2.69, "final-state_part_in_r²SCAN_eV": -2.66}], "in_r²SCAN": {"bader_charge_without_and_with_the_hole_e": [-1.38, -0.89], "species'_gain_of_bader_electrons_with_the_hole": 0.26, "correction_for_the_hole's_images_already_included_eV": 3.04}}, {"line": "Hf 4f7/2", "atom": "Hf2", "which_is": "surface Hf bonded to 6 O, and to O of the species", "atoms_like_it_with_itself": 1, "bond_lengths_ang": {"O": [2.0, 2.01, 2.13, 2.13, 2.14, 2.56], "species O": [2.5]}, "height_over_the_clean_face's_outermost_heavy_atom_ang": -1.1, "binding_energy_eV": {"r²SCAN": 22.26, "HSE06": 22.25, "PBEsol": 21.9}, "shifts": [{"from": "the substrate's own line", "eV": {"r²SCAN": 0.14, "HSE06": 0.15, "PBEsol": 0.14}, "initial-state_part_in_r²SCAN_eV": -0.02, "final-state_part_in_r²SCAN_eV": 0.16}], "in_r²SCAN": {"bader_charge_without_and_with_the_hole_e": [2.6, 2.74], "correction_for_the_hole's_images_already_included_eV": 2.82}}, {"line": "Hf 4f7/2", "atom": "Hf3", "which_is": "surface Hf bonded to 5 O, and to O of the species", "atoms_like_it_with_itself": 1, "bond_lengths_ang": {"O": [1.99, 2.01, 2.07, 2.1, 2.32], "species O": [2.3]}, "height_over_the_clean_face's_outermost_heavy_atom_ang": -0.8, "binding_energy_eV": {"r²SCAN": 22.26, "HSE06": 22.26, "PBEsol": 21.91}, "shifts": [{"from": "the substrate's own line", "eV": {"r²SCAN": 0.14, "HSE06": 0.16, "PBEsol": 0.15}, "initial-state_part_in_r²SCAN_eV": -0.06, "final-state_part_in_r²SCAN_eV": 0.2}], "in_r²SCAN": {"bader_charge_without_and_with_the_hole_e": [2.62, 2.76], "correction_for_the_hole's_images_already_included_eV": 2.82}}], "agreement_of_the_functionals": {"shifts_whose_sign_they_agree_on": 3, "shifts_whose_sign_they_disagree_on": 0, "other_shifts_within_0.1_eV_of_zero_in_one_or_more": 1, "their_mean_span": "0.10 eV, or 10% of the shifts' mean size"}, "clean_face's_top_atoms'_binding_energies_in_r²SCAN_eV": ["O bonded to 2 Hf, 0.3 Å deep: 535.15", "Hf bonded to 5 O, 0.9 Å deep: 22.14", "Hf bonded to 6 O, 1.1 Å deep: 21.97", "O bonded to 3 Hf, 1.7 Å deep: 536.33", "O bonded to 4 Hf, 2.0 Å deep: 536.36", "O bonded to 4 Hf, 2.6 Å deep: 536.13"], "structure": {"about": "In Å, with z along the outward normal. The atoms with lines are numbered, and the rest of the species and the slab's nearest atoms follow.", "cell_ang": [[10.179, 0.0, 0.0], [0.0, 10.368, 0.0], [0.0, 0.0, 22.0]], "atoms": ["O1 0.00 0.00 0.00", "Hf2 -1.35 -1.11 -1.79", "Hf3 1.03 1.37 -1.53", "H 0.17 -0.99 0.14", "H -0.73 0.34 0.54", "O -0.14 -2.44 -0.64", "O 2.27 2.72 -2.30", "O -2.61 0.19 -0.94", "O -2.76 -2.43 -2.33", "O -0.20 2.71 -0.68", "O 0.26 -0.10 -2.76", "O 2.66 0.15 -1.01", "O -2.10 -0.37 -3.65", "O -0.10 2.42 -3.26", "O -0.07 -2.77 -3.26", "Hf -3.68 -1.61 -4.16", "Hf 1.04 -3.75 -1.58", "Hf 1.39 3.55 -4.13", "Hf -0.86 0.97 -4.52", "O 3.01 -0.45 -3.71", "Hf -1.33 3.97 -1.79"]}, "run_times": ["the ground state of a slab in VASP, in PBEsol and then r²SCAN and then HSE06, with its answer to a field (99 atoms): 1,499 s on 16 vCPUs (Intel Xeon).", "a core hole of a slab in VASP, in PBEsol and then r²SCAN and then HSE06, 3 runs (99 atoms): 928 to 1,182 s each on 16 vCPUs (AMD EPYC, Intel Xeon)."]}